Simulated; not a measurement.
{"formula": "Ca3CuAl4", "space_group": "Pmmn", "property": "orbital make-up of the electronic states", "method": {"name": "r²SCAN, with Löwdin's projections of the states", "program": "our DFT code", "known_error": "In our tests on 61 crystals, our DFT code and VASP agreed within 0.05 eV on a centre and 1 point on a share nine times in ten, but another choice of orbitals often changes a share by 10 to 60% of itself, and typically moves a centre by 0.1 eV, or by 0.3 for an early metal's d and 0.7 for a metal's p."}, "notes": ["Our DFT code projects the states on free atoms' orbitals, made orthogonal by Löwdin's method, and our own script averages over energy, so counts and shares are approximate.", "A shell's centre is the mean energy of the middle 80% of its filled states, over all its element's atoms, and its marks are the means around their 10% and 90% points. Its count includes its share of the bonds, so a formally empty shell has one too.", "Energies are from the Fermi level, and states are counted down to −12 eV, or −17 for Al 3p. A shell may have gaps between its marks, so its centre is a mean and needn't be a level. Weight in a distant band can pull a mark far out, and the centre too.", "Densities of states are of both spins, and are converged to about 5%, except beside narrow peaks and in dips. Those at the Fermi level are averaged over about 0.1 eV, so beside a steep edge they take in its tail.", "The rest of the states lies in shells that aren't named, such as most elements' outer s, or in no orbital, as between the atoms. Most metals' empty p shells aren't projected on, so their neighbours' counts and shares take in part of that weight.", "The empty d shell of Ca is projected on for the shares, and not for the counts.", "The d shell of Ca is wide enough to take in part of the neighbours' states, so its weight at the Fermi level can be too high."], "values": {"filled_shells": {"Cu 3d": {"electrons_per_atom": 9.8, "centre_eV": -3.3, "lower_mark_eV": -3.7, "upper_mark_eV": -2.8}, "Al 3p": {"electrons_per_atom": 2.8, "centre_eV": -2.12, "lower_mark_eV": -5.6, "upper_mark_eV": -0.3}}, "states_at_the_fermi_level_per_eV_per_atom": 0.46, "mean_states_per_eV_per_atom_in_ranges_from_the_fermi_level": {"−1.5 to 0 eV": 0.58, "−0.3 to 0 eV": 0.63, "0 to 0.3 eV": 0.31, "0 to 1.5 eV": 0.41}, "shares_at_the_fermi_level_percent": {"Al 3p": 55, "Ca 3d": 28, "Cu 3d": 3, "the rest": 14}, "states_at_the_fermi_level_per_eV_per_atom_of_its_element": {"Ca 3d": 0.34, "Cu 3d": 0.12, "Al 3p": 0.51}}, "structure": {"origin_choice": 2, "cell": {"a": 5.597, "b": 11.511, "c": 6.018}, "sites": [["Ca", "2a", 0.25, 0.25, 0.0304], ["Ca", "4e", 0.25, 0.5112, 0.6895], ["Cu", "2b", 0.25, 0.75, 0.8256], ["Al", "4e", 0.25, 0.63, 0.1766], ["Al", "4f", 0.0029, 0.25, 0.5218]], "relaxed_in": "r²SCAN", "starting_structure": "a calculated one from the Alexandria database"}, "ground_state": {"method": "r²SCAN", "program": "our DFT code", "energy_above_hull_meV_per_atom": 50, "magnetic_order": "none"}, "notes_on_the_results": {"notes": ["Within 1.5 eV of the Fermi level the density of states, per eV and atom and averaged over about 0.1 eV, is highest (0.77) at −0.30 eV. It stays above half of that from −2.18 to +0.08 eV, which reaches beyond those 1.5 eV. Within 1.5 eV of the Fermi level it is lowest (0.21) at +0.30 eV."]}, "run_times": {"this_property": ["Our DFT code, r²SCAN single point with density of states, 2 runs (16 atoms, 126 k-points, 792-point k-mesh for the density of states): 29 to 33 s each on 16 vCPUs (AMD EPYC).", "Of these, the runs added for the analysis of the shells (methods run: r²SCAN) used 7.7 vCPU-minutes.", "Of these, the runs added for the analysis of the Fermi level (methods run: r²SCAN) used 8.8 vCPU-minutes.", "A calculation may also rest on runs that weren't added for it."]}}